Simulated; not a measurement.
{"formula": "Au13Si2", "space_group": "P-1", "property": "electric field gradients and quadrupole couplings", "method": {"name": "r²SCAN", "program": "dft", "known_error": "These runs use's own PAW data, which differ from the ground state's."}, "notes": ["The gradients are for atoms at rest. Vzz is the tensor's principal value of largest size. A coupling is the size of eQVzz/h, for the isotope's tabulated quadrupole moment Q (Stone, IAEA, INDC(NDS)-0833, 2021). A site's number counts its element's sites in the structure's order.", "Spin–orbit coupling is left out, which can move the gradients at and beside Au. In our tests it moved some heavy elements' by next to nothing, and Bi's in Bi₂Se₃ by over half."], "caution": "Some of these results are doubtful; see the notes after them.", "values": {"sites": {"Au1": {"Vzz_1e21_V_per_m2": 12.5, "asymmetry": 0.26, "Vzz_axis": "at 76° to its shortest bond (to Au)", "isotope": "197Au", "quadrupole_coupling_size_MHz": 165, "highest_NQR_line_MHz": 83.4}, "Au2": {"Vzz_1e21_V_per_m2": 11.5, "asymmetry": 0.93, "Vzz_axis": "at 86° to its shortest bond (to Si)", "isotope": "197Au", "quadrupole_coupling_size_MHz": 152, "highest_NQR_line_MHz": 86.3}, "Au3": {"Vzz_1e21_V_per_m2": 7.32, "asymmetry": 0.26, "Vzz_axis": "at 63° to its shortest bond (to Au)", "isotope": "197Au", "quadrupole_coupling_size_MHz": 96.8, "highest_NQR_line_MHz": 48.9}, "Au4": {"Vzz_1e21_V_per_m2": -14.6, "asymmetry": 0.53, "Vzz_axis": "at 31° to its shortest bond (to Si)", "isotope": "197Au", "quadrupole_coupling_size_MHz": 193, "highest_NQR_line_MHz": 101}, "Au5": {"Vzz_1e21_V_per_m2": 12.2, "asymmetry": 0.95, "Vzz_axis": "at 49° to its shortest bond (to Si)", "isotope": "197Au", "quadrupole_coupling_size_MHz": 161, "highest_NQR_line_MHz": 92.0}, "Au6": {"Vzz_1e21_V_per_m2": -10.6, "asymmetry": 0.58, "Vzz_axis": "at 47° to its shortest bond (to Si)", "isotope": "197Au", "quadrupole_coupling_size_MHz": 141, "highest_NQR_line_MHz": 74.2}, "Au7": {"Vzz_1e21_V_per_m2": -8.53, "asymmetry": 0.37, "Vzz_axis": "towards a neighbouring Au", "isotope": "197Au", "quadrupole_coupling_size_MHz": 113, "highest_NQR_line_MHz": 57.7}, "Si": {"Vzz_1e21_V_per_m2": -1.7, "asymmetry": 0.62}}}, "structure": {"cell": {"a": 5.129, "b": 6.487, "c": 8.521, "alpha": 76.5, "beta": 85.61, "gamma": 80}, "sites": [["Au", "1a", 0, 0, 0], ["Au", "2i", 0.0275, 0.596, 0.2699], ["Au", "2i", 0.2425, 0.5926, 0.9456], ["Au", "2i", 0.2599, 0.1009, 0.5682], ["Au", "2i", 0.2559, 0.2022, 0.1952], ["Au", "2i", 0.4221, 0.6067, 0.6276], ["Au", "2i", 0.4832, 0.1918, 0.862], ["Si", "2i", 0.2219, 0.849, 0.3863]], "relaxed_in": "r²SCAN", "starting_structure": "a calculated one from the Alexandria database"}, "ground_state": {"method": "r²SCAN", "program": "dft", "energy_above_hull_meV_per_atom": 62, "magnetic_order": "none"}, "notes_on_the_results": {"notes": ["By Löwdin's projections in the DFT code, Au1's d orbitals hold 9.80 electrons, and dxy + dx²−y² − (dxz + dyz)/2 − dz² is −0.04, with z along the axis of Vzz; Au4's d orbitals hold 9.65 electrons, and dxy + dx²−y² − (dxz + dyz)/2 − dz² is +0.07, with z along the axis of Vzz; Au5's d orbitals hold 9.72 electrons, and dxy + dx²−y² − (dxz + dyz)/2 − dz² is −0.02, with z along the axis of Vzz. These counts move charge from anions to cations, so they compare only between sites with like neighbours, and to about 0.03 electron. A positive imbalance makes Vzz more positive, but uneven p orbitals, which aren't counted, often outweigh it.", "The gradient at Au1, Au2, Au3, Au4, Au5, Au6 and Au7 is less sure than the known error says. Those of linear gold(I) were 11 to 38% too small, and those of square-planar gold(III) up to 1.9 mm/s off, most of all where the measured one is near zero.", "At Si, a coarser mesh of k-points may change the gradient by up to a quarter, or by 0.04 × 10²¹ V/m² where it is small.", "Where the asymmetry is near 1, Vzz's sign and axis say little."]}, "run_times": {"this_property": ["r²SCAN single point with electric field gradients (15 atoms, 780 k-points): 3.0 min on 16 vCPUs (Intel Xeon).", "r²SCAN single point with electric field gradients on a coarser k-mesh as a check (15 atoms, 350 k-points): 3.8 min on 16 vCPUs (Intel Xeon).", "r²SCAN single point (15 atoms, 360 k-points): 51 s on 16 vCPUs (Intel Xeon).", "Together these used 2.0 vCPU-hours."]}}